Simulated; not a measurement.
{"formula": "Tl3IrCl6", "space_group": "P2_1/c", "property": "Bader charges", "method": {"name": "r²SCAN+rVV10, with Bader's analysis of the density", "program": "our DFT code", "known_error": "In our tests on over 100 crystals, our DFT code's and VASP's mean charges of an element differed by 0.01 e in the median, and by about 0.3 e at most, in perchlorates, where our DFT code's match a calculation with all the electrons."}, "notes": ["A Bader charge is not an oxidation state: in a salt it's usually smaller, and in an alloy it also counts how the atoms share the space.", "Our own script averages the atoms' charges, and gives any maximum of the density on a bond between two like atoms of a non-metal or metalloid to those atoms.", "The values leave out spin–orbit coupling.", "The remaining notes are on the crystal's structure and ground state.", "In our tests on compounds of Rh, Ir, Pd, Pt or Au with oxygen or a halogen, the gap in r²SCAN+rVV10 was typically 30 to 50% narrower than HSE06's, which may itself be too wide.", "With spin–orbit coupling a gap in r²SCAN+rVV10 is usually too narrow, so it needn't be nearer the real one than the gap without."], "values": {"mean_charges_e": {"Tl": 0.75, "Ir": 1.06, "Cl": -0.55}, "mean_basin_volumes_Å3": {"Tl": 30.2, "Ir": 14.8, "Cl": 28.0}}, "structure": {"cell": {"a": 6.669, "b": 8.008, "c": 11.875, "beta": 120.32}, "sites": [["Tl", "2a", 0, 0, 0], ["Tl", "4e", 0.2014, 0.0814, 0.7531], ["Ir", "2d", 0.5, 0, 0.5], ["Cl", "4e", 0.1713, 0.1464, 0.4719], ["Cl", "4e", 0.2952, 0.7549, 0.9398], ["Cl", "4e", 0.3917, 0.0506, 0.2816]], "relaxed_in": "r²SCAN+rVV10", "starting_structure": "a calculated one from the Alexandria database"}, "ground_state": {"method": "r²SCAN+rVV10", "program": "our DFT code", "energy_above_hull_meV_per_atom": 33, "magnetic_order": "none"}, "notes_on_the_results": {"notes": ["The remaining notes are on the crystal's structure and ground state.", "The crystal lies 33 meV per atom above another structure of this formula, one built by analogy with a form of K₃IrCl₆, in space group P2_1/c too but with its atoms arranged differently."]}, "run_times": {"this_property": ["Our DFT code, r²SCAN+rVV10 single point with Bader charges (20 atoms, 72 k-points): 14 s on 16 vCPUs (AMD EPYC)."]}}